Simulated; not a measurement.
{"step": "CH3C(C)C(CH2)(CH3)O* + O* → CH3C(C)C(CH)(CH3)O* + OH*", "face": "Ru(0001)", "about": "Part of a network of reactions for the thermal atomic layer deposition of Ru on itself. The slab was cut from the crystal at rev-vdW-DF2's lattice (a = 2.711, c = 4.276 Å), and is 6.4 Å thick, with its lowest 50% of atoms held. In rev-vdW-DF2's tests of this slab with Cl, CO and an adatom, a finer k-mesh than the energies' moved an energy of adsorption by up to 0.01 eV (0.5%), a wider cell (where the site was the same) by 0.01 eV (0.6%), and more held layers by 0.07 eV (3.3%), where the percentages are of those energies' mean size.", "method": "Plane-wave PAW DFT in our DFT code. rev-vdW-DF2 made the structures and vibrations, from starts that learned potentials proposed, and r²SCAN+rVV10, optB88-vdW and RPBE are single points on those structures. optB88-vdW is close kin to rev-vdW-DF2, so their agreement shows little, and RPBE has no dispersion, so it binds large fragments too weakly. A star marks what is adsorbed. Each fragment is alone in its cell on a clean face, where a film that grows is crowded and rough. Energies are electronic, with no zero-point energy unless they say so. The slab is Ru64, with its lowest 32 atoms held, in a cell of 1.02 nm² by 25 Å, with a dipole correction. Its k-mesh is 2×2 shifted for structures and 3×3 shifted for energies, which are extrapolated from a Gaussian smearing of 0.2 eV. Each energy had a search for lower electronic states. rev-vdW-DF2's also tested for a magnet, and the other methods have spin only where it found one. Wavenumbers are with the slab held still, so by the reduced mass the stretch of a bond to one of its atoms is too low, by up to about half where that atom is much the lighter. Reactants and products are each at their lowest found, and apart, from runs that aren't among those timed here. Atoms count as bonded within 1.22 times the sum of their covalent radii plus 0.1 Å, and hollows of different stacking aren't told apart.", "search": "The learned potential PET-MAD began 18 scans and 40 guesses with the bonds half made, and refined the lowest, which it also tried at 24 other places. Another learned potential climbed from 32 copies of the lowest tops. DFT tried 2 of the lowest paths, and a lower one may exist. Moves between sites and conformers are taken to be faster than the step. One calculator jumped between all these structures, which is the likely cause of any warning on its trajectory's energy.", "known_errors": ["Against 15 barriers of small molecules on Ru, Rh, Ir and NiAl, derived from measurements (three are those of functionals that match molecular beams, one of them RPBE), the mean absolute error was 0.41 eV (46% of the mean size) in rev-vdW-DF2, 0.50 (55%) in r²SCAN+rVV10, 0.35 (39%) in optB88-vdW and 0.16 (18%) in RPBE. On average rev-vdW-DF2 put the 7 from the gas 0.56 eV (77%) too low, the 5 splittings on the surface 0.29 eV (31%) too low and the 3 recombinations 0.28 eV (22%) too high. In rev-vdW-DF2, 29 differences between them of over 0.2 eV (0.87 on average) were 58% off, and 86% had the right sign. So rev-vdW-DF2 missed our pass mark (0.2 eV and 25%, with differences under 50% off and 85% right in sign). RPBE met it. Trends between faces are barely tested. No measured case had a halogen, a precursor or a large ligand, or was on Mo or a silicide.", "A random 162 steps were searched again on PET-MAD alone, about three times as hard and from another seed. In rev-vdW-DF2 its top was over 0.1 eV lower (about 14% of a typical barrier) in 24, and that much higher in 11. Only 10 of the lower ones were converged saddles that lead to the products, and those were at most 0.5 eV lower.", "As a test of the program alone, VASP made r²SCAN+rVV10 single points on the same structures for 1099 steps of smaller fragments without spin. Its barriers differed from our DFT code's by a mean 0.004 eV (0.6% of their mean size), and by at most 0.03."], "outcome": "The top is a saddle that was converged on DFT's forces, with a negative curvature along its mode. DFT relaxations from its two sides gave the structures before and after it. Those could stop at 0.05 eV/Å, so either may be a shelf and no true minimum.", "top_above_the_reactants_eV": {"rev-vdW-DF2": 1.61, "r²SCAN+rVV10": 1.75, "optB88-vdW": 1.67, "RPBE": 1.65, "range": "0.14 eV, 8% of their mean size (0.14 eV without RPBE)"}, "reaction_energy_eV": {"rev-vdW-DF2": 0.65, "r²SCAN+rVV10": 0.73, "optB88-vdW": 0.71, "RPBE": 0.61, "range": "0.12 eV, 18% of their mean size (0.08 eV without RPBE)", "signs": "agree"}, "rates": {"about": "By transition-state theory, at kT/h over the highest in free energy of the top and the two sides, with no tunnelling, diffusion or count of equivalent paths. Where two fragments meet, a constant is per site, and is to be multiplied by both coverages. The adsorbate's atoms vibrate harmonically on a rigid slab, with imaginary modes and those under 50 cm⁻¹ raised to that, which understates the entropy of what is loosely bound.", "°C": [200, 300, 400], "forward": {"rev-vdW-DF2_zero_point_change_to_the_top_eV": -0.15, "rev-vdW-DF2_prefactor_over_the_top_at_300_°C_per_s": "7.2e+12", "log10_rate_constant_per_s": {"rev-vdW-DF2": [-2.7, 0.0, 2.0], "r²SCAN+rVV10": [-4.2, -1.2, 1.0], "optB88-vdW": [-3.3, -0.5, 1.6], "RPBE": [-3.2, -0.3, 1.7], "range": [1.5, 1.2, 1.0], "range_without_RPBE": [1.5, 1.2, 1.0]}}, "backward": {"rev-vdW-DF2_zero_point_change_to_the_top_eV": -0.09, "rev-vdW-DF2_prefactor_over_the_top_at_300_°C_per_s": "2.1e+12", "log10_rate_constant_per_s": {"rev-vdW-DF2": [3.1, 4.7, 5.8], "r²SCAN+rVV10": [2.5, 4.2, 5.4], "optB88-vdW": [3.1, 4.7, 5.8], "RPBE": [2.2, 4.0, 5.2], "range": [0.9, 0.7, 0.6], "range_without_RPBE": [0.6, 0.5, 0.4]}}}, "in_rev-vdW-DF2": {"apart": {"CH3C(C)C(CH2)(CH3)O*": "C to 3 Ru; C to 1 Ru; C to 2 Ru; O to 2 Ru", "O*": "O to 3 Ru", "CH3C(C)C(CH)(CH3)O*": "C to 3 Ru (×2); C to 1 Ru; O to 2 Ru", "OH*": "O to 3 Ru"}, "along_the_path": {"before": {"eV_against_the_top_on_the_structures_mesh": -1.48, "parting_C8–H9_Å": 1.1, "forming_H9–O16_Å": 2.57, "bonded": "C to 3 Ru; C to 1 Ru (×2); O to 2 Ru; O to 3 Ru"}, "top": {"eV_against_the_top_on_the_structures_mesh": 0.0, "parting_C8–H9_Å": 1.59, "forming_H9–O16_Å": 1.25, "bonded": "C to 3 Ru; C to 1 Ru; C to 2 Ru; H to 1 Ru; O to 2 Ru; O to 3 Ru"}, "after": {"eV_against_the_top_on_the_structures_mesh": -0.66, "parting_C8–H9_Å": 3.11, "forming_H9–O16_Å": 0.97, "bonded": "C to 3 Ru; C to 1 Ru; C to 2 Ru; O to 2 Ru; O to 3 Ru"}}, "at_the_top": {"bonds_to_the_slab_Å": {"C1–Ru(s)": [1.97, 2.02, 2.08], "C2–Ru(s)": [2.22], "C8–Ru(s)": [2.15, 2.17], "H9–Ru(s)": [1.92], "O15–Ru(s)": [2.04, 2.16], "O16–Ru(s)": [2.08, 2.13, 2.17]}, "own_bonds_Å": {"C1–C2": 1.43, "C2–C3": 1.51, "C2–C7": 1.52, "C7–C8": 1.56, "C7–C11": 1.52, "C7–O15": 1.51, "H9–O16": 1.25}, "bader_charge_e": -1.9, "bader_charges_e": {"C1": -0.49, "C2": -0.09, "C3": 0.03, "C7": 0.39, "C8": -0.44, "C11": 0.03, "O15": -0.89, "O16": -0.94}, "work_function_eV": {"clean": 5.3, "with_it": 4.5}, "d_band_centre_of_the_bonded_atoms_when_clean_eV": -1.46, "largest_move_of_a_slab_atom_Å": 0.18, "wavenumbers_cm-1": "1567i 131 144 165 228 250 265 270 273 306 316 329 371 424 464 489 510 534 564 598 606 683 730 753 867 956 1002 1006 1021 1057 1089 1132 1222 1305 1343 1352 1407 1413 1418 1433 1435 2904 2918 2947 2966 2990 3021 3026", "structure_Å": "C1 0.00 0.00 1.27; C2 -0.20 1.13 2.12; C3 0.86 1.62 3.07; H4 0.78 1.11 4.05; H5 0.78 2.71 3.24; H6 1.86 1.41 2.67; C7 -1.65 1.45 2.45; C8 -2.13 2.80 1.83; H9 -0.94 3.85 1.90; H10 -2.91 3.28 2.45; C11 -2.02 1.31 3.92; H12 -1.51 2.07 4.52; H13 -3.11 1.43 4.04; H14 -1.74 0.31 4.29; O15 -2.48 0.43 1.71; O16 -0.08 4.64 1.46; Ru(s) 1.35 -0.79 0.07; Ru(s) -0.06 1.62 -0.04; Ru(s) -1.53 -0.75 0.17; Ru(s) -1.51 3.90 0.07; Ru(s) -2.86 1.68 0.14; Ru(s) 1.29 3.94 0.05; Ru(s) -0.12 6.29 0.05"}}, "run_times": ["a search for a fragment's poses with the learned potential PET-MAD (79 atoms): 441 s on 16 vCPUs (AMD EPYC).", "a search for a step's saddles with the learned potential PET-MAD (80 atoms): 563 s on 16 vCPUs (AMD EPYC).", "rev-vdW-DF2 search for a saddle and its ends in our DFT code, with the learned potential PET-MAD choosing the steps (80 atoms): 555 s on 16 vCPUs (AMD EPYC).", "rev-vdW-DF2 relaxation of a slab in our DFT code (64 atoms): 29 s on 16 vCPUs (AMD EPYC).", "rev-vdW-DF2 single point on a slab in our DFT code, with a search for lower electronic states, 3 runs (64 to 80 atoms): 18 to 319 s each on 16 vCPUs (AMD EPYC).", "r²SCAN+rVV10 single point on a slab in our DFT code, with a search for lower electronic states, 2 runs (64 to 80 atoms): 115 to 155 s each on 16 vCPUs (AMD EPYC).", "optB88-vdW single point on a slab in our DFT code, with a search for lower electronic states, 2 runs (64 to 80 atoms): 35 to 55 s each on 16 vCPUs (AMD EPYC).", "RPBE single point on a slab in our DFT code, with a search for lower electronic states, 2 runs (64 to 80 atoms): 31 to 54 s each on 16 vCPUs (AMD EPYC).", "searches for saddles and their ends with a learned potential, and not DFT (80 atoms): 16 s on one shared H100.", "rev-vdW-DF2 force constants of an adsorbate by finite differences in our DFT code, 3 runs (80 atoms): 480 to 513 s each on 16 vCPUs (AMD EPYC)."]}